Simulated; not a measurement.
{"formula": "Mn3Ir", "space_group": "P6_3/mmc", "property": "orbital make-up of the electronic states", "method": {"name": "r²SCAN, with Löwdin's projections of the states", "program": "our DFT code", "known_error": "In our tests on 61 crystals, our DFT code and VASP agreed within 0.05 eV on a centre and 1 point on a share nine times in ten, but another choice of orbitals often changes a share by 10 to 60% of itself, and typically moves a centre by 0.1 eV, or by 0.3 for an early metal's d and 0.7 for a metal's p."}, "notes": ["Our DFT code projects the states on free atoms' orbitals, made orthogonal by Löwdin's method, and our own script averages over energy, so counts and shares are approximate.", "A shell's centre is the mean energy of the middle 80% of its filled states, over all its element's atoms, and its marks are the means around their 10% and 90% points. Its count includes its share of the bonds, so a formally empty shell has one too.", "Energies are from the Fermi level, and states are counted down to −12 eV. A shell may have gaps between its marks, so its centre is a mean and needn't be a level. Weight in a distant band can pull a mark far out, and the centre too.", "Densities of states are of both spins, and are converged to about 5%, except beside narrow peaks and in dips. Those at the Fermi level are averaged over about 0.1 eV, so beside a steep edge they take in its tail.", "The rest of the states lies in shells that aren't named, such as most elements' outer s, or in no orbital, as between the atoms. Most metals' empty p shells aren't projected on, so their neighbours' counts and shares take in part of that weight.", "These states are calculated without spin–orbit coupling, which would split Ir 5d.", "The remaining notes are on the crystal's structure and ground state.", "r²SCAN can give a metal moments that are too large, or that the real one lacks, and can choose the wrong order.", "r²SCAN's large moments on Mn made several metals' volumes over 5% too large in our tests."], "caution": "The crystal's structure or ground state is in some doubt; see the notes after the results.", "structure": {"cell": {"a": 5.433, "c": 4.42}, "sites": [["Mn", "6h", 0.8305, 0.661, 0.25], ["Ir", "2c", "1/3", "2/3", 0.25]], "relaxed_in": "r²SCAN", "starting_structure": "a calculated one from the Materials Project"}, "values": {"filled_shells": {"Mn 3d": {"electrons_per_atom": 5.6, "centre_eV": -3.22, "lower_mark_eV": -4.9, "upper_mark_eV": -1.2}, "Ir 5d": {"electrons_per_atom": 8.3, "centre_eV": -3.02, "lower_mark_eV": -5.1, "upper_mark_eV": -1.1}}, "states_at_the_fermi_level_per_eV_per_atom": 0.51, "mean_states_per_eV_per_atom_in_ranges_from_the_fermi_level": {"−1.5 to 0 eV": 0.71, "−0.3 to 0 eV": 0.57, "0 to 0.3 eV": 0.51, "0 to 1.5 eV": 0.78}, "shares_at_the_fermi_level_percent": {"Mn 3d": 56, "Ir 5d": 16, "the rest": 28}, "states_at_the_fermi_level_per_eV_per_atom_of_its_element": {"Mn 3d": 0.38, "Ir 5d": 0.32}}, "ground_state": {"method": "r²SCAN", "program": "our DFT code", "energy_above_hull_meV_per_atom": 28, "magnetic_order": "ferrimagnetic"}, "notes_on_the_results": {"notes": ["Within 1.5 eV of the Fermi level the density of states, per eV and atom and averaged over about 0.1 eV, is highest (1.21) at the upper end of that range. Within 1.5 eV of the Fermi level it is lowest (0.48) at +0.10 eV.", "The remaining notes are on the crystal's structure and ground state.", "The crystal lies 28 meV per atom above another structure of this formula, one built by analogy with a form of Re₃Ir, in space group Pm-3m.", "A non-collinear magnetic order, of which none was calculated, is likely to be lower.", "In its magnetic order, a distortion strains the crystal by up to 1.0% and shifts atoms by up to 0.06 Å, which is averaged out in the structure that is given."]}, "run_times": {"this_property": ["Our DFT code, r²SCAN single point with density of states (8 atoms, 8×8×8 k-mesh, 2,940-point k-mesh for the density of states, spin-polarised): 50 s on 16 vCPUs (AMD EPYC)."]}}